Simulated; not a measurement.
{"formula": "Ba2LaBiO6", "space_group": "C2/m", "property": "surface energy and band edges", "of": {"face": "(1 1 -1)", "terminations": ["half a plane of O, with LaBiO2 at 0.34 Å beneath it as cut", "half a plane of O, with O at 1.74 Å and 2 Ba at 1.86 Å beneath it as cut"]}, "method": {"name": "r²SCAN on a slab", "program": "dft"}, "notes": ["The cut leaves half of one plane on each side, and a face that ends in a whole plane can have very different values.", "The slab's two sides differ, so its energy and stress are their means, and any pair of numbers is in the order of the terminations.", "The slab is bare and stoichiometric. A learned potential (PET-OMat) chose its cut.", "The values leave out spin–orbit coupling.", "The remaining notes are on the crystal's structure and ground state.", "The gap in r²SCAN is typically 20 to 30% too narrow, by our tests."], "caution": "Some of these results are doubtful; see the notes after them.", "values": {"mean_surface_energy_J_per_m2": null, "ionisation_energy_eV": null, "electron_affinity_eV": null}, "structure": {"cell": {"a": 10.715, "b": 6.205, "c": 6.27, "beta": 125.11}, "sites": [["Ba", "4i", 0.2475, 0, 0.739], ["La", "2a", 0, 0, 0], ["Bi", "2d", 0, 0.5, 0.5], ["O", "4i", 0.266, 0, 0.1887], ["O", "8j", 0.043, 0.2613, 0.3099]], "relaxed_in": "r²SCAN", "starting_structure": "a calculated one from the Materials Project", "slab": {"atoms": 100, "thickness_A": 22.1, "surface_cell": {"a": 8.77, "b": 8.82, "gamma": 89.5}}}, "ground_state": {"method": "r²SCAN", "program": "dft", "energy_above_hull_meV_per_atom": 0, "magnetic_order": "none"}, "notes_on_the_results": {"notes": ["As cut, the slab has an electric field inside, from a polar cut or from charge that passes between its sides, and it wasn't relaxed. Another termination of this face needn't have one. Such a field tilts a slab's levels, and makes its energy depend on its thickness. So its figures are unreliable, and none is given as a value.", "The cut breaks 11.6 Ba–O (2.71 to 3.15 Å), 3.9 Bi–O (2.11 Å) and 3.9 La–O (2.36 to 2.38 Å) bonds per nm², besides 5.2 Ba–O (3.36 to 3.46 Å) contacts, for the two new faces together."], "on_the_method": {"known_error": "None applies, since it gives no value."}}, "run_times": {"this_property": ["The learned potential PET-OMat, first guess at the structure, which DFT may not use (10 atoms): 14 s on 4 vCPUs (AMD EPYC).", "The learned potential PET-OMat, screening and relaxations of candidate slabs, 3 runs (at most 128 atoms): from 74 s (1 face) to 5.5 min (12 faces) on 16 vCPUs (Intel Xeon), summing to 8.2 min.", "r²SCAN single point, 19 runs: from 11 s (20 atoms, 54 k-points) to 8.9 min (100 atoms, 49 k-points, cell with vacuum) on 16 vCPUs (AMD EPYC), summing to 23 min.", "r²SCAN single point, 6 runs: from 7 s (10 atoms, 80 k-points) to 20 s (30 atoms, 4 k-points, cell with vacuum) on 4 vCPUs (AMD EPYC), summing to 79 s.", "r²SCAN relaxation in a fixed cell, 6 runs (cell with vacuum): from 24 s (30 atoms, 9 k-points, 6 steps) to 66 s (80 atoms, 6 k-points, 9 steps) on 16 vCPUs (AMD EPYC), summing to 4.2 min.", "r²SCAN single point with band energies, 3 runs (cell with vacuum): from 65 s (50 atoms, 16 k-points, bands at 16 k-points) to 77 s (80 atoms, 8 k-points, bands at 17 k-points) on 16 vCPUs (AMD EPYC), summing to 3.5 min.", "r²SCAN single point with band energies, 2 runs (10 atoms, bands at 1 k-point): 7 s (60 k-points) and 7 s (48 k-points) on 4 vCPUs (AMD EPYC).", "HSE06 single point with band energies (10 atoms, 60 k-points, bands at 6 k-points): 21 s on 16 vCPUs (AMD EPYC).", "HSE06 single point, 3 runs (4 k-points, cell with vacuum): from 5.3 min (30 atoms) to 90 min (60 atoms) on 16 vCPUs (AMD EPYC), summing to 1.7 h.", "Together these used 38 vCPU-hours.", "These runs were for 6 cuts of its faces together."]}}